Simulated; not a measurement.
{"stack_from_the_bottom_up": "Ir(111) | 2 atomic planes of W(110) | Ir(111)", "subject": "The electrical resistance and the adhesion of a thin crystalline layer between two conductors, as at the floor of a via in a chip's wiring.", "series": ["Conductors on both sides of 2 atomic planes of W(110) (what changes is the conductor, and with it the match of the lattices)", "Films of W(110) between two crystals of Ir(111) (what changes is the film's thickness)"], "method": {"structure": "Plane-wave PAW r²SCAN in our DFT code, at 0 K, with a smooth cutoff centred on 570 eV and no spin–orbit coupling. The slab has 178 atoms and 97 Å², with vacuum beyond it and a dipole correction. Its crystals share one plane lattice, at which each bulk was relaxed along the normal. Each lead's outer planes keep that bulk's spacing, and the upper ones move as one block. The rest was relaxed with 10 k-points in the plane and 0.2 eV of Gaussian smearing, without spin.", "search": "The learned potentials PET-MAD-XS and PET-MAD proposed forms, in 360 relaxations and short anneals. Those varied each crystal's translation and twin, and the number of each lead's atoms at its face (by whole formula units), which come from or go to its bulk. 2 of 2 independent searches ended within 0.01 J/m² of PET-MAD's lowest. r²SCAN relaxed 5 forms, and the lowest that kept both leads' crystals whole is given, whose start PET-MAD had put 0.02 J/m² over its own. The faces, their terminations and orientation, and the repeat were chosen, and not searched. The interfaces were kept sharp, so mixing and reaction weren't tried.", "resistance": "Landauer transmission at zero bias between two semi-infinite perfect crystals, from plane-wave PAW DFT in our DFT code, in r²SCAN, PBEsol, LAK (the meta-GGA of Lebeda, Aschebrock and Kümmel) and PBEsol+SOC (with spin–orbit coupling), all on one structure. The junction's potential comes from a slab of 328 atoms, with about 15 Å or more of each crystal, k-points that span 38 Å or more, a Gaussian smearing of 0.1 eV and no search for lower electronic states. Each crystal's potential comes from a bulk run of its own. The plane waves fade out smoothly around 570 eV in r²SCAN, 330 eV in PBEsol, 570 eV in LAK and 330 eV in PBEsol+SOC. The conductance per area, G, is averaged over the electrons' energies at 300 K, with the atoms at rest, and is summed over 50 inequivalent k-points in r²SCAN, on a fixed mesh of 12×8. With G₁ and G₂ the perfect crystals' ballistic conductances, the specific resistance is 1/G − (1/G₁ + 1/G₂)/2, a formula that takes the arriving electrons' directions to be randomised. 1 fΩ m² is 10⁻¹⁵ Ω m².", "adhesion": "The work of adhesion parts two materials. A bare lead is left with a perfect, pure face, for which any atoms come from or go to its bulk, and a film stays on its other side. The stack has the same layers from both ends, so only its upper side was parted. Each half keeps the stack's plane lattice, and was shaken and relaxed by r²SCAN, with no search for reconstructions. The energies are single points with 18 k-points and 0.15 eV of smearing, extrapolated to none, each with a search for lower electronic states, which tries other magnetic orders in r²SCAN only. PBEsol and RPBE use r²SCAN's structures, scaled evenly to their own mean volume of the two leads."}, "checks_and_errors": {"resistance": "This method missed its lab check. On sharp joins of 27 pairs of elemental metals, the main method differed from the resistances measured in cold, mostly sputtered multilayers by a factor of 1.8 on average, with 16 too high, and several off by over threefold. A magnet counted by a quarter of the sum of its two spins' resistances. Without the 4 pairs that mix most in those samples the mean factor was 1.6. Where two pairs' measurements differ by over 75%, it ordered them rightly 83% of the time. Through a layer of h-BN it was many orders of magnitude under the one measurement, whose transferred sheet may not have been in clean contact. We found no usable measurement for a conducting liner, a residue or a compound's join. As a second code, SIESTA with TBtrans repeated 88 of our smaller junctions in PBEsol, on the same structures and by the same formula. Of those, 53 had a liner or residue, and 81 were drawn at random. It gave no result on 2 more. It hadn't finished 2 more. Our DFT code's whole resistance differed from SIESTA's by a median 1.9%, and by at most 17%.", "adhesion": "Works of adhesion missed our lab check, on 12 similar pairs, nearly all with Cu. Clean cells at 0 K differed from the measurements, most of which were made hot, by 99% of their size on average (10 too high).", "our_tests_of_these_stacks": "In 12 stacks, longer leads with refined k-points moved the resistance by under 4%, but by 9% through graphene. In eight, denser k-points moved the work by under 1%. Relaxing 4 Å more of each lead moved the work by up to 3%, and the resistance by up to 4% in six joins and by 5, 9 and 21% through three crystalline films. In 11 such stacks drawn at random, a search of twice the effort from another seed found a form over 0.01 J/m² lower once, by 0.08 J/m². The match matters more: Mo(001) | TiN(001) | Mo(001) had about three times the resistance and twice the adhesion with Mo[100] along TiN[110], atom for atom, as with their cube axes aligned, at 8:9 cells.", "limits": "The film has no vacancies or grain boundaries, and its atoms are at rest, so it lacks a real film's own resistivity, and its resistance needn't rise with its thickness. A real liner is often amorphous, off its formula or oxidised. A small repeat has no widely spaced misfit dislocations, and fixes the crystals' orientation and strain."}, "layers_in_r²SCAN": {"lower Ir": {"crystal": "fcc", "surface_cells": 15, "principal_strains_in_the_plane_percent": [0.9, 0.2], "strain_along_the_normal_percent": -0.3}, "W": {"crystal": "bcc", "surface_cells": 14, "principal_strains_in_the_plane_percent": [-0.5, -1.8], "height_from_its_lowest_atom_to_its_highest_A": 2.42, "mean_and_largest_distance_of_an_atom_from_its_crystal's_site_A": [0.13, 0.24], "least_angle_between_its_closest_rows_and_those_of_the_crystal_below_deg": 11}, "upper Ir": {"crystal": "fcc", "surface_cells": 15, "principal_strains_in_the_plane_percent": [0.9, 0.2], "strain_along_the_normal_percent": -0.3, "least_angle_between_its_closest_rows_and_those_of_the_crystal_below_deg": 11, "orientation": "the lower lead's, turned by 180° about the normal"}, "atoms_added_to_the_lower_and_the_upper_lead's_perfect_face": [0, 0]}, "resistance": {"by_method": {"r²SCAN": {"specific_resistance_fOhm_m2": 1.46, "conductance_per_fOhm_m2": 0.5027, "perfect_crystal's_ballistic_conductance_per_fOhm_m2": 1.88, "percent_of_channels_reflected": 73.3, "change_in_the_resistance_on_every_other_k_point_percent": -0.3}, "PBEsol": {"specific_resistance_fOhm_m2": 1.36, "conductance_per_fOhm_m2": 0.5296, "perfect_crystal's_ballistic_conductance_per_fOhm_m2": 1.9, "percent_of_channels_reflected": 72.1, "change_in_the_resistance_on_every_other_k_point_percent": -0.1}, "LAK": {"specific_resistance_fOhm_m2": 1.57, "conductance_per_fOhm_m2": 0.4726, "perfect_crystal's_ballistic_conductance_per_fOhm_m2": 1.84, "percent_of_channels_reflected": 74.4, "change_in_the_resistance_on_every_other_k_point_percent": -0.3}, "PBEsol+SOC": {"specific_resistance_fOhm_m2": 1.52, "conductance_per_fOhm_m2": 0.4809, "perfect_crystal's_ballistic_conductance_per_fOhm_m2": 1.79, "percent_of_channels_reflected": 73.2, "change_in_the_resistance_on_every_other_k_point_percent": -0.3}}, "range_across_methods_as_percent_of_their_mean": 14.3, "what_it_adds_to_a_via_of_10_by_10_nm_in_r²SCAN_ohm": 14.6}, "adhesion": {"W | upper Ir": {"work_of_adhesion_J_m2": {"r²SCAN": 5.51, "PBEsol": 5.73, "RPBE": 4.72}, "work_functions_of_the_parted_faces_in_r²SCAN_eV": {"lower half": 4.93, "upper half": 5.55}}}, "with_copper_for_comparison": {"Cu(111) | 2 atomic planes of W(110) | Cu(111)": {"specific_resistance_fOhm_m2": {"r²SCAN": 0.757, "PBEsol": 0.733, "LAK": 0.846}, "work_of_adhesion_J_m2": {"r²SCAN": 3.74, "PBEsol": 3.97, "RPBE": 2.98}}}, "bonds_and_charges_in_r²SCAN": {"lower Ir | W": {"spacing_of_the_two_first_layers_A": 2.28, "their_ranges_of_heights_A": [0.14, 0.19], "pairs_of_the_two_materials": {"Ir-W": {"shortest_A": 2.49, "within_3.43_A": {"per_nm2": 47.3, "mean_A": 2.87}}}, "atoms_at_the_interface": {"lower Ir": {"Ir": {"atoms": 15, "mean_bader_charge_e": -0.33}}, "W": {"W": {"atoms": 14, "mean_bader_charge_e": 0.36}}}}, "W | upper Ir": {"spacing_of_the_two_first_layers_A": 2.28, "their_ranges_of_heights_A": [0.18, 0.2], "pairs_of_the_two_materials": {"W-Ir": {"shortest_A": 2.48, "within_3.43_A": {"per_nm2": 46.3, "mean_A": 2.86}}}, "atoms_at_the_interface": {"W": {"W": {"atoms": 14, "mean_bader_charge_e": 0.36}}, "upper Ir": {"Ir": {"atoms": 15, "mean_bader_charge_e": -0.33}}}}, "the leads' deeper relaxed planes": {"lower Ir": {"Ir": {"atoms": 30, "mean_bader_charge_e": 0.0}}, "upper Ir": {"Ir": {"atoms": 30, "mean_bader_charge_e": 0.0}}}, "net_bader_charge_e_per_nm2": {"lower Ir": -5.2, "W": 10.3, "upper Ir": -5.2}}, "structure": {"about": "The relaxed slab. Its first 30 atoms and its next 30 are perfect crystal, which the lower and the upper lead continue.", "cell_A": [[8.182, 0.0, 0.0], [1.4145, 11.8735, 0.0], [0.0, 0.0, 38.0]], "atoms_A": [["Ir", 2.734, 3.175, 8.713], ["Ir", 1.381, 5.549, 8.713], ["Ir", 8.209, 7.924, 8.713], ["Ir", 6.856, 10.299, 8.713], ["Ir", 4.088, 0.8, 8.713], ["Ir", 5.462, 3.175, 8.713], ["Ir", 4.108, 5.549, 8.713], ["Ir", 2.755, 7.924, 8.713], ["Ir", 1.401, 10.299, 8.713], ["Ir", 6.815, 0.8, 8.713], ["Ir", 8.189, 3.175, 8.713], ["Ir", 6.835, 5.549, 8.713], ["Ir", 5.482, 7.924, 8.713], ["Ir", 4.128, 10.299, 8.713], ["Ir", 1.36, 0.8, 8.713], ["Ir", 1.372, 3.968, 6.5], ["Ir", 8.201, 6.343, 6.5], ["Ir", 6.847, 8.718, 6.5], ["Ir", 5.494, 11.092, 6.5], ["Ir", 2.726, 1.594, 6.5], ["Ir", 4.1, 3.968, 6.5], ["Ir", 2.746, 6.343, 6.5], ["Ir", 1.393, 8.718, 6.5], ["Ir", 8.221, 11.092, 6.5], ["Ir", 5.453, 1.594, 6.5], ["Ir", 6.827, 3.968, 6.5], ["Ir", 5.474, 6.343, 6.5], ["Ir", 4.12, 8.718, 6.5], ["Ir", 2.766, 11.092, 6.5], ["Ir", 8.181, 1.594, 6.5], ["Ir", 2.927, 10.503, 28.866], ["Ir", 4.281, 8.129, 28.866], ["Ir", 5.634, 5.754, 28.866], ["Ir", 6.988, 3.379, 28.866], ["Ir", 0.159, 1.005, 28.866], ["Ir", 8.382, 10.503, 28.866], ["Ir", 1.553, 8.129, 28.866], ["Ir", 2.907, 5.754, 28.866], ["Ir", 4.26, 3.379, 28.866], ["Ir", 5.614, 1.005, 28.866], ["Ir", 5.655, 10.503, 28.866], ["Ir", 7.008, 8.129, 28.866], ["Ir", 8.362, 5.754, 28.866], ["Ir", 1.533, 3.379, 28.866], ["Ir", 2.887, 1.005, 28.866], ["Ir", 1.565, 11.297, 31.079], ["Ir", 2.919, 8.922, 31.079], ["Ir", 4.272, 6.548, 31.079], ["Ir", 5.626, 4.173, 31.079], ["Ir", 6.979, 1.798, 31.079], ["Ir", 7.02, 11.297, 31.079], ["Ir", 8.374, 8.922, 31.079], ["Ir", 1.545, 6.548, 31.079], ["Ir", 2.898, 4.173, 31.079], ["Ir", 4.252, 1.798, 31.079], ["Ir", 4.293, 11.297, 31.079], ["Ir", 5.646, 8.922, 31.079], ["Ir", 7.0, 6.548, 31.079], ["Ir", 8.353, 4.173, 31.079], ["Ir", 1.525, 1.798, 31.079], ["Ir", 6.914, 0.841, 15.316], ["Ir", 5.507, 3.151, 15.439], ["Ir", 4.142, 5.531, 15.338], ["Ir", 2.736, 7.923, 15.414], ["Ir", 1.288, 10.212, 15.339], ["Ir", 1.423, 0.721, 15.326], ["Ir", 8.339, 3.158, 15.445], ["Ir", 6.789, 5.51, 15.446], ["Ir", 5.425, 7.974, 15.327], ["Ir", 4.062, 10.287, 15.336], ["Ir", 4.155, 0.817, 15.345], ["Ir", 2.84, 3.108, 15.342], ["Ir", 1.453, 5.543, 15.437], ["Ir", 8.057, 7.877, 15.447], ["Ir", 6.815, 10.382, 15.307], ["Ir", 5.504, 1.588, 13.1], ["Ir", 4.118, 3.963, 13.12], ["Ir", 2.737, 6.349, 13.108], ["Ir", 1.372, 8.684, 13.115], ["Ir", 8.222, 11.101, 13.109], ["Ir", 8.243, 1.614, 13.12], ["Ir", 6.862, 3.956, 13.145], ["Ir", 5.463, 6.35, 13.129], ["Ir", 4.093, 8.708, 13.077], ["Ir", 2.742, 11.052, 13.103], ["Ir", 2.757, 1.572, 13.114], ["Ir", 1.401, 3.987, 13.127], ["Ir", 8.2, 6.329, 13.161], ["Ir", 6.831, 8.728, 13.131], ["Ir", 5.474, 11.073, 13.076], ["Ir", 4.112, 2.382, 10.904], ["Ir", 2.756, 4.759, 10.904], ["Ir", 1.373, 7.123, 10.904], ["Ir", 8.204, 9.502, 10.902], ["Ir", 5.448, 0.01, 10.894], ["Ir", 6.842, 2.388, 10.904], ["Ir", 5.485, 4.755, 10.917], ["Ir", 4.114, 7.127, 10.896], ["Ir", 2.739, 9.498, 10.891], ["Ir", 8.173, 0.012, 10.899], ["Ir", 1.389, 2.393, 10.903], ["Ir", 8.204, 4.758, 10.914], ["Ir", 6.842, 7.128, 10.916], ["Ir", 5.481, 9.505, 10.889], ["Ir", 2.711, 0.007, 10.892], ["W", 2.042, 3.898, 17.659], ["W", 3.073, 6.375, 17.624], ["W", 4.066, 8.878, 17.602], ["W", 4.809, 11.48, 17.57], ["W", 4.161, 2.201, 17.616], ["W", 5.147, 4.701, 17.649], ["W", 6.147, 7.179, 17.676], ["W", 7.009, 9.664, 17.721], ["W", 6.215, 0.369, 17.655], ["W", 7.126, 2.939, 17.659], ["W", 8.203, 5.547, 17.646], ["W", 1.097, 8.13, 17.635], ["W", 1.969, 10.707, 17.684], ["W", 1.143, 1.401, 17.76], ["W", 0.502, 3.46, 19.942], ["W", 1.584, 6.024, 19.913], ["W", 2.627, 8.596, 19.919], ["W", 3.408, 11.157, 19.95], ["W", 2.672, 1.828, 19.886], ["W", 3.577, 4.286, 19.916], ["W", 4.577, 6.745, 19.952], ["W", 5.531, 9.239, 19.989], ["W", 6.225, 11.855, 19.994], ["W", 5.649, 2.57, 19.947], ["W", 6.666, 5.097, 19.922], ["W", 7.696, 7.603, 19.914], ["W", 8.558, 10.132, 19.809], ["W", 7.724, 0.843, 19.895], ["Ir", 6.926, 8.178, 22.259], ["Ir", 8.319, 5.699, 22.087], ["Ir", 1.681, 3.344, 22.179], ["Ir", 2.963, 0.938, 22.256], ["Ir", 5.631, 10.528, 22.264], ["Ir", 4.244, 8.162, 22.182], ["Ir", 5.637, 5.743, 22.233], ["Ir", 7.017, 3.362, 22.124], ["Ir", 0.28, 1.001, 22.258], ["Ir", 2.819, 10.407, 22.258], ["Ir", 1.401, 8.073, 22.086], ["Ir", 2.96, 5.764, 22.15], ["Ir", 4.345, 3.324, 22.227], ["Ir", 5.69, 1.035, 22.214], ["Ir", 8.349, 10.577, 22.282], ["Ir", 5.619, 8.919, 24.507], ["Ir", 6.991, 6.547, 24.434], ["Ir", 8.387, 4.167, 24.428], ["Ir", 1.584, 1.814, 24.469], ["Ir", 4.277, 11.257, 24.482], ["Ir", 2.901, 8.888, 24.483], ["Ir", 4.258, 6.558, 24.477], ["Ir", 5.643, 4.164, 24.449], ["Ir", 7.038, 1.8, 24.465], ["Ir", 1.568, 11.297, 24.472], ["Ir", 8.359, 8.92, 24.438], ["Ir", 1.541, 6.54, 24.422], ["Ir", 2.921, 4.195, 24.462], ["Ir", 4.291, 1.781, 24.472], ["Ir", 7.016, 11.288, 24.509], ["Ir", 4.267, 9.705, 26.694], ["Ir", 5.645, 7.332, 26.68], ["Ir", 7.008, 4.958, 26.66], ["Ir", 8.37, 2.595, 26.673], ["Ir", 1.52, 0.215, 26.682], ["Ir", 1.547, 9.707, 26.678], ["Ir", 2.897, 7.326, 26.68], ["Ir", 4.285, 4.965, 26.674], ["Ir", 5.64, 2.586, 26.674], ["Ir", 6.979, 0.218, 26.685], ["Ir", 7.011, 9.711, 26.688], ["Ir", 8.364, 7.332, 26.662], ["Ir", 1.546, 4.966, 26.664], ["Ir", 2.918, 2.595, 26.677], ["Ir", 4.242, 0.212, 26.687]]}, "run_times": ["r²SCAN relaxation of a bulk crystal, in our DFT code, 2 runs (1 atoms): 6 s each on 8 vCPUs (AMD EPYC).", "r²SCAN relaxation of the bulk crystals on their common plane lattice, in our DFT code (1 atoms): 112 s on 16 vCPUs (AMD EPYC).", "search for the stack's forms with the learned potentials PET-MAD-XS and PET-MAD, 2 runs (178 atoms): 645 to 672 s each on 16 vCPUs (Intel Xeon).", "r²SCAN relaxation of the stack, in our DFT code, 5 runs (176 to 178 atoms): 1,725 to 7,347 s each on 32 vCPUs (Intel Xeon).", "r²SCAN single point of a strained bulk crystal, in our DFT code (1 atoms): 75 s on 16 vCPUs (AMD EPYC).", "r²SCAN single point, in our DFT code, 3 runs (75 to 178 atoms): 71 to 164 s each on one H100.", "r²SCAN relaxation of one of the parted halves, in our DFT code, 2 runs (75 to 103 atoms): 177 to 556 s each on 16 vCPUs (AMD EPYC).", "r²SCAN single point, in our DFT code, in which at least one calculation stopped for want of memory, 2 runs: 520 to 1,088 s each on 16 vCPUs (AMD EPYC, Intel Xeon 6975P-C).", "PBEsol relaxation of a bulk crystal, in our DFT code (1 atoms): 5 s on 8 vCPUs (AMD EPYC).", "PBEsol single point, in our DFT code, in which at least one calculation stopped for want of memory: 1,228 s on 16 vCPUs (Intel Xeon).", "PBEsol single point, in our DFT code, 2 runs (103 to 178 atoms): 49 to 74 s each on one H100.", "RPBE relaxation of a bulk crystal, in our DFT code (1 atoms): 5 s on 8 vCPUs (AMD EPYC).", "RPBE single point, in our DFT code, in which at least one calculation stopped for want of memory, 2 runs: 720 to 1,054 s each on 16 vCPUs (Intel Xeon).", "RPBE single point, in our DFT code, 3 runs (75 to 178 atoms): 35 to 79 s each on one H100.", "PBEsol single point, in our DFT code (75 atoms): 1,886 s on 16 vCPUs (Intel Xeon).", "r²SCAN transmission in our DFT code (328 atoms): 276 s on one H100.", "PBEsol transmission in our DFT code (328 atoms): 191 s on one H100.", "LAK transmission in our DFT code (328 atoms): 277 s on one H100.", "PBEsol+SOC transmission in our DFT code (328 atoms): 970 s on one H100."]}